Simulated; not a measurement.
{"formula": "Tb5NiPb3", "space_group": "P6_3/mcm", "property": "phonon spectrum", "method": {"name": "harmonic phonons by finite displacements in r²SCAN", "program": "Our DFT code for the forces and phonopy 4.13 for the interpolation, with our own scripts for the force constants and sums", "known_error": "In our tests of r²SCAN, 11 of 136 crystals with a measured structure had an imaginary mode, and in 7 crystals whose lowest mode was at 20i to 73i cm⁻¹, VASP's lay within 9 cm⁻¹ of it."}, "notes": ["The force constants are from frozen waves at 4 distinct wavevectors, on a superlattice that is at least 13 Å across. The softest waves were calculated again with more k-points.", "The electrons are smeared by 0.15 eV, which weakens any anomaly that comes from the Fermi surface.", "The zone's boundary is listed only where a wave doubles the cell.", "In a metal an imaginary mode can depend on the functional: in our test on a compound without moments, one of about 70i cm⁻¹ in r²SCAN was a real 75 in PBEsol.", "The k-points can move a metal's low modes far: in our tests a denser mesh raised one by half in one metal, and made a large imaginary one real in another.", "The dispersion's lines are in the reciprocal axes of the conventional cell, and run from Γ up to the wave that doubles the primitive cell. A point with * is interpolated, which is least sure for the lowest branches, and can make a real mode imaginary.", "A negative frequency is an imaginary one.", "The vibrations are calculated without spin–orbit coupling, which can shift them with such heavy atoms.", "Our tests of these vibrations against measurement had no crystal with a partly filled 4f shell in the core.", "The remaining notes are on the crystal's structure and ground state.", "Tb is calculated as trivalent, with its 4f electrons held in the core, so their moment and levels are left out. Its PAW file is pslibrary's, regenerated with an added f projector that was set by agreement with VASP.", "The ground state's values with spin–orbit coupling are our DFT code's without it, plus the changes that VASP finds in r²SCAN, since our DFT code can't add it with our PAW files that hold 4f electrons in the core."], "caution": "Some of these results are doubtful; see the notes after them.", "values": {"has_imaginary_modes": true, "most_imaginary_frequency_cm-1": -28, "most_imaginary_at": "M", "highest_frequency_cm-1": 151, "optical_frequencies_at_gamma_cm-1": [-23, 21, 21, 25, 25, 51, 53, 53, 53, 53, 56, 56, 59, 59, 70, 71, 71, 72, 72, 72, 76, 76, 78, 78, 78, 84, 88, 93, 93, 96, 97, 97, 108, 108, 109, 111, 111, 112, 119, 119, 122, 122, 124, 131, 133, 133, 133, 137, 142, 151, 151], "frequencies_at_zone_boundary_cm-1": {"M": [-28, 7, 29, 35, 35, 39, 41, 41, 42, 44, 52, 55, 56, 56, 58, 60, 60, 60, 62, 68, 70, 72, 74, 78, 78, 78, 81, 85, 85, 85, 89, 90, 95, 96, 96, 97, 102, 106, 106, 115, 118, 118, 120, 122, 125, 127, 131, 133, 133, 136, 137, 138, 150, 150], "L": [27, 27, 34, 34, 38, 38, 42, 42, 46, 46, 52, 52, 57, 57, 57, 57, 61, 61, 67, 67, 70, 70, 76, 76, 79, 79, 84, 84, 89, 89, 94, 94, 96, 96, 102, 102, 102, 102, 108, 108, 111, 111, 120, 120, 123, 123, 124, 124, 134, 134, 142, 142, 143, 143], "A": [28, 28, 28, 28, 41, 41, 41, 41, 45, 45, 47, 47, 47, 47, 58, 58, 72, 72, 72, 72, 73, 73, 75, 75, 75, 75, 82, 82, 90, 90, 90, 90, 93, 93, 94, 94, 109, 109, 109, 109, 112, 112, 119, 119, 119, 119, 126, 126, 137, 137, 144, 144, 144, 144]}, "dispersion_cm-1": {"(ζ, 0, 0)": {"ζ = 0": [-23, 0, 0, 0, 21, 21, 25, 25, 51, 53, 53, 53, 53, 56, 56, 59, 59, 71, 71, 71, 72, 72, 72, 76, 76, 78, 78, 78, 84, 88, 93, 93, 96, 97, 97, 108, 108, 109, 111, 111, 112, 119, 119, 122, 122, 124, 131, 133, 133, 133, 137, 142, 151, 151], "ζ = 1/4*": [-26, 13, 19, 22, 22, 35, 37, 38, 46, 47, 50, 52, 53, 57, 57, 59, 61, 64, 65, 66, 73, 73, 75, 77, 78, 80, 80, 81, 85, 87, 93, 93, 95, 97, 100, 100, 103, 106, 106, 115, 116, 117, 122, 123, 124, 125, 131, 133, 133, 134, 137, 141, 150, 151], "ζ = 1/2": [-28, 7, 29, 35, 35, 39, 41, 41, 42, 44, 52, 55, 56, 56, 58, 60, 60, 60, 62, 68, 70, 72, 74, 78, 78, 78, 81, 85, 85, 85, 89, 90, 95, 96, 96, 97, 102, 106, 106, 115, 118, 118, 120, 122, 125, 127, 131, 133, 133, 136, 137, 138, 150, 150]}, "(ζ, ζ, 0)": {"ζ = 0": [-23, 0, 0, 0, 21, 21, 25, 25, 51, 53, 53, 53, 53, 56, 56, 59, 59, 71, 71, 71, 72, 72, 72, 76, 76, 78, 78, 78, 84, 88, 93, 93, 96, 97, 97, 108, 108, 109, 111, 111, 112, 119, 119, 122, 122, 124, 131, 133, 133, 133, 137, 142, 151, 151], "ζ = 1/3*": [-25, 24, 24, 31, 39, 40, 40, 43, 44, 44, 45, 45, 54, 54, 58, 60, 60, 64, 64, 70, 74, 74, 76, 76, 82, 82, 82, 82, 88, 88, 88, 89, 89, 90, 90, 93, 104, 109, 109, 113, 118, 120, 120, 124, 124, 124, 131, 133, 133, 136, 136, 137, 150, 150], "ζ = 1/2": [-28, 7, 29, 35, 35, 39, 41, 41, 42, 44, 52, 55, 56, 56, 58, 60, 60, 60, 62, 68, 70, 72, 74, 78, 78, 78, 81, 85, 85, 85, 89, 90, 95, 96, 96, 97, 102, 106, 106, 115, 118, 118, 120, 122, 125, 127, 131, 133, 133, 136, 137, 138, 150, 150]}, "(0, 0, ζ)": {"ζ = 0": [-23, 0, 0, 0, 21, 21, 25, 25, 51, 53, 53, 53, 53, 56, 56, 59, 59, 71, 71, 71, 72, 72, 72, 76, 76, 78, 78, 78, 84, 88, 93, 93, 96, 97, 97, 108, 108, 109, 111, 111, 112, 119, 119, 122, 122, 124, 131, 133, 133, 133, 137, 142, 151, 151], "ζ = 1/4*": [21, 21, 23, 24, 24, 32, 32, 32, 45, 45, 50, 50, 52, 54, 54, 66, 66, 68, 71, 71, 71, 73, 73, 75, 77, 77, 78, 81, 85, 90, 92, 92, 93, 94, 94, 104, 107, 107, 111, 111, 115, 116, 118, 118, 121, 121, 127, 134, 134, 137, 137, 139, 149, 149], "ζ = 1/2": [28, 28, 28, 28, 41, 41, 41, 41, 45, 45, 47, 47, 47, 47, 58, 58, 72, 72, 72, 72, 73, 73, 75, 75, 75, 75, 82, 82, 90, 90, 90, 90, 93, 93, 94, 94, 109, 109, 109, 109, 112, 112, 119, 119, 119, 119, 126, 126, 137, 137, 144, 144, 144, 144]}}, "density_of_states": {"bin_width_cm-1": 10, "percent_of_modes": [0, 1, 4, 6, 8, 9, 9, 9, 8, 11, 7, 7, 7, 8, 4, 1], "percent_imaginary": 0.8}, "mean_frequency_cm-1": null, "zero_point_energy_meV_per_atom": null, "vibrational_entropy_J_per_K_mol_atoms": null, "isochoric_heat_capacity_J_per_K_mol_atoms": null}, "structure": {"cell": {"a": 9.138, "c": 6.748}, "sites": [["Tb", "4d", "1/3", "2/3", 0], ["Tb", "6g", 0.2372, 0, 0.25], ["Ni", "2b", 0, 0, 0], ["Pb", "6g", 0.6, 0, 0.25]], "relaxed_in": "r²SCAN", "starting_structure": "a calculated one from the Materials Project"}, "ground_state": {"method": "r²SCAN", "program": "our DFT code", "energy_above_hull_meV_per_atom": 18, "magnetic_order_without_4f_moments": "none"}, "notes_on_the_results": {"notes": ["There are imaginary modes at 2 of the 4 wavevectors that were calculated. The lowest calculated mode is 28i cm⁻¹ at M. It has 49% of its kinetic energy on Ni and 42% on Tb. Ni moves furthest. So the crystal, as calculated, would distort at 0 K, unless zero-point motion prevents it. Heat can make such a structure stable, which harmonic phonons can't show.", "The sums over the modes don't count as values, since they need every mode to be real. With every imaginary mode, which is 0.8% of all, taken as a real one of the same size, the sums over the zone give a mean frequency of 84 cm⁻¹, a zero-point energy of 15.6 meV per atom, and at 298 K an entropy of 50.4 and a heat capacity of 24.5 J/(K·mol of atoms)."]}, "run_times": {"this_property": ["Our DFT code, r²SCAN single point, 49 runs: from 37 s (18 atoms, 288 k-points) to 34 min (36 atoms, 384 k-points) on 16 vCPUs (Intel Xeon), summing to 9.7 h.", "phonopy, phonon spectrum and thermal properties from given force constants (18 atoms): 2 s on 4 vCPUs (AMD EPYC).", "phonopy, phonon density of states from given force constants (18 atoms): 2 s on 4 vCPUs (AMD EPYC).", "phonopy, phonon dispersion from given force constants (18 atoms): 2 s on 4 vCPUs (AMD EPYC).", "Together these used 156 vCPU-hours."]}}